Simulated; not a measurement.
{"formula": "CaSiTeO6", "space_group": "P312", "property": "electronic permittivity and Born charges", "method": {"name": "HSE06 perturbation theory, with the ions held, on the structure from r²SCAN", "program": "dft", "known_error": "In our tests of HSE06 on 19 crystals without moments, the electronic permittivity was typically 2% from the measured one, and at worst 35% too low."}, "notes": ["The indices and the reflectance, at normal incidence, hold well below the gap and above the vibrations, and the polarisability is by Clausius and Mossotti's relation. A single permittivity is a mean over directions, and the single index and the reflectance follow from the mean electronic permittivity. The principal indices are listed lowest first, and the birefringence is their spread.", "Tensors have x along a and y in the plane of a and b, and a Born tensor is that of the atom at its site's listed position, with a row for each direction of the field.", "The structure's stability wasn't tested in HSE06.", "The values leave out spin–orbit coupling.", "The remaining notes are on the crystal's structure and ground state.", "The gap in r²SCAN is typically 20 to 30% too narrow, by our tests."], "values": {"electronic_permittivity": 3.12, "refractive_index": 1.77, "principal_refractive_indices": [1.664, 1.814, 1.814], "birefringence": 0.151, "reflectance_below_the_gap": 0.077, "electronic_polarisability_Å3_per_formula_unit": 10.5, "electronic_permittivity_tensor": [[3.29, 0, 0], [0, 3.29, 0], [0, 0, 2.77]], "born_charges_e": [{"site": "Ca", "mean": 2.6, "tensor": [[2.37, 0, 0], [0, 2.37, 0], [0, 0, 3.04]]}, {"site": "Si", "mean": 3.63, "tensor": [[4.29, 0, 0], [0, 4.29, 0], [0, 0, 2.3]]}, {"site": "Te", "mean": 4.64, "tensor": [[5.17, 0, 0], [0, 5.17, 0], [0, 0, 3.58]]}, {"site": "O", "mean": -1.81, "tensor": [[-2.14, -0.35, -0.09], [-0.25, -1.8, 0.33], [-0.24, 0.33, -1.49]]}]}, "structure": {"cell": {"a": 4.921, "c": 5.077}, "sites": [["Ca", "1a", 0, 0, 0], ["Si", "1d", "1/3", "2/3", 0.5], ["Te", "1f", "2/3", "1/3", 0.5], ["O", "6l", 0.019, 0.3848, 0.7034]], "relaxed_in": "r²SCAN", "starting_structure": "a calculated one, made by putting other elements into a structure from the Materials Project or the Crystallography Open Database and relaxing it with the learned potential PET-OMat"}, "ground_state": {"method": "r²SCAN", "program": "dft", "energy_above_hull_meV_per_atom": 10, "magnetic_order": "none"}, "run_times": {"this_property": ["HSE06 single point (9 atoms, 3×3×3 k-mesh): 5 s on 16 vCPUs (AMD EPYC).", "HSE06 DFPT permittivity and Born charges with their ground state (9 atoms, 3×3×3 k-mesh, further k-points of its own for the field's response): 22 s on 16 vCPUs (AMD EPYC).", "Together these used 7.2 vCPU-minutes."]}}